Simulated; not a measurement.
{"formula": "Zr3In", "space_group": "Pm-3m", "property": "shifts of the vibrations at Γ with pressure", "method": {"name": "harmonic modes at Γ, from force constants by perturbation theory in r²SCAN, in cells with 2% less and more volume, with the shape and atoms relaxed", "program": "The DFT code, with our own scripts for the modes and their slopes", "known_error": "In our only test on a metal, Sb, the slope was nearly twice the measured one, while in 14 insulators without moments, half of 62 measured slopes, all under 10 cm⁻¹ per GPa, were met within 0.4."}, "notes": ["A Grüneisen parameter is −d ln ν/d ln V, and a slope is that times the frequency over the bulk modulus, both at zero pressure and 0 K.", "In our tests, two codes' Grüneisen parameters differed by up to 0.15 for lines above 170 cm⁻¹, and mostly by up to 0.4 for those from 90 to 150, and none under 90 was compared. For a line near 90 cm⁻¹ that pressure softens fast, they were −5.9 and −4.4.", "In our tests on 20 non-magnetic metals in r²SCAN, 1.5 times the k-points along each axis changed the highest line's Grüneisen parameter by 3% or less in 18, and by 10 and 14% in the other two.", "The k-points can move a metal's low modes far: in our tests a denser mesh raised one by half in one metal, and made a large imaginary one real in another."], "caution": "Some of these results are doubtful; see the notes after them.", "structure": {"cell": {"a": 4.465}, "sites": [["Zr", "3c", 0, 0.5, 0.5], ["In", "1a", 0, 0, 0]], "relaxed_in": "r²SCAN", "starting_structure": "a measured one from the Crystallography Open Database"}, "values": {"highest_mode_slope_cm-1_per_GPa": 3.6, "highest_mode_gruneisen_parameter": 2.0, "least_gruneisen_parameter_of_modes_from_50_cm-1": 1.13, "modes": [{"frequency_cm-1": 139, "symmetry": "T1u", "allowed_in": "infrared", "gruneisen_parameter": 1.4, "slope_cm-1_per_GPa": 2.0, "kinetic_energy_and_motion": "In 52%, Zr 48%"}, {"frequency_cm-1": 173, "symmetry": "T2u", "allowed_in": "neither Raman nor infrared", "gruneisen_parameter": 1.13, "slope_cm-1_per_GPa": 2.0, "kinetic_energy_and_motion": "Zr 100%"}, {"frequency_cm-1": 181, "symmetry": "T1u", "allowed_in": "infrared", "gruneisen_parameter": 2.0, "slope_cm-1_per_GPa": 3.6, "kinetic_energy_and_motion": "Zr 82%, In 18%"}], "bulk_modulus_GPa": 100}, "ground_state": {"method": "r²SCAN", "program": "dft", "energy_above_hull_meV_per_atom": 0, "magnetic_order": "none"}, "notes_on_the_results": {"notes": ["If it's really a metal, free electrons largely hide the infrared lines.", "A separate calculation of its harmonic spectrum, by frozen waves, found no imaginary mode at its own wavevectors.", "The remaining notes are on the crystal's structure and ground state.", "Only estimates put some other structures of this formula higher, so one may still be lower. They rest partly on a stored DFT result in the DFT code's r²SCAN+rVV10, shifted by a fit to the scale of the DFT code's r²SCAN, and partly on a structure that a learned potential relaxed, and DFT didn't."]}, "run_times": {"this_property": ["r²SCAN relaxation in a fixed cell, 2 runs (4 atoms, 2,916 k-points, 1 step): 9 to 10 s each on 4 vCPUs (Intel Xeon).", "r²SCAN relaxation in a fixed cell (4 atoms, 2,916 k-points, 1 step): 5 s on 16 vCPUs (AMD EPYC).", "r²SCAN DFPT Γ-point phonons with their ground state, 3 runs (4 atoms, 2,916 k-points): 2.2 to 2.4 min each on 16 vCPUs, summing to 6.9 min.", "Together these used 1.9 vCPU-hours."]}}